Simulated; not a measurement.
{"formula": "C3H5NO3", "space_group": "P2_1/c", "property": "electric field gradients and quadrupole couplings", "method": {"name": "r²SCAN+rVV10", "program": "dft", "known_error": "In our tests on 74 crystals, 83 quadrupole couplings of various elements lay typically 10% from the measured ones, and within 25% four times in five, though small ones can be far off."}, "notes": ["The gradients are for atoms at rest. Vzz is the tensor's principal value of largest size. A coupling is the size of eQVzz/h, for the isotope's tabulated quadrupole moment Q (Stone, IAEA, INDC(NDS)-0833, 2021). A site's number counts its element's sites in the structure's order.", "Our tests had no ²H, and no ¹⁴N in a molecule. Where water or a CH₃, NH₃ or NH₄ group turns, a measured coupling is an average, and can be far smaller.", "The remaining notes are on the crystal's structure and ground state.", "In a crystal of molecules, the gap in r²SCAN+rVV10 was typically 35 to 45% narrower than by G₀W₀ in our tests."], "values": {"sites": {"C1": {"Vzz_1e21_V_per_m2": 3.87, "asymmetry": 0.73}, "C2": {"Vzz_1e21_V_per_m2": 2.97, "asymmetry": 0.33}, "C3": {"Vzz_1e21_V_per_m2": 3.82, "asymmetry": 0.58}, "H1": {"Vzz_1e21_V_per_m2": 3.32, "asymmetry": 0.17, "isotope": "2H", "quadrupole_coupling_size_MHz": 0.229, "highest_NQR_line_MHz": 0.182}, "H2": {"Vzz_1e21_V_per_m2": 2.61, "asymmetry": 0.08, "isotope": "2H", "quadrupole_coupling_size_MHz": 0.18, "highest_NQR_line_MHz": 0.139}, "H3": {"Vzz_1e21_V_per_m2": 2.61, "asymmetry": 0.09, "isotope": "2H", "quadrupole_coupling_size_MHz": 0.181, "highest_NQR_line_MHz": 0.14}, "H4": {"Vzz_1e21_V_per_m2": 1.6, "asymmetry": 0.21, "isotope": "2H", "quadrupole_coupling_size_MHz": 0.11, "highest_NQR_line_MHz": 0.089}, "H5": {"Vzz_1e21_V_per_m2": 2.55, "asymmetry": 0.06, "isotope": "2H", "quadrupole_coupling_size_MHz": 0.176, "highest_NQR_line_MHz": 0.135}, "O1": {"Vzz_1e21_V_per_m2": 11.9, "asymmetry": 0.16, "isotope": "17O", "quadrupole_coupling_size_MHz": 7.37, "highest_NQR_line_MHz": 2.2}, "O2": {"Vzz_1e21_V_per_m2": -14.2, "asymmetry": 0.11, "isotope": "17O", "quadrupole_coupling_size_MHz": 8.77, "highest_NQR_line_MHz": 2.63}, "O3": {"Vzz_1e21_V_per_m2": -12.5, "asymmetry": 0.6, "isotope": "17O", "quadrupole_coupling_size_MHz": 7.75, "highest_NQR_line_MHz": 2.19}, "N": {"Vzz_1e21_V_per_m2": -6.77, "asymmetry": 0.35, "Vzz_axis": "at 89° to the line to its nearest atom, an H", "isotope": "14N", "quadrupole_coupling_size_MHz": 3.35, "highest_NQR_line_MHz": 2.8}}}, "structure": {"cell": {"a": 7.383, "b": 9.012, "c": 6.835, "beta": 116.94}, "sites": [["C", "4e", 0.0566, 0.1336, 0.1822], ["C", "4e", 0.161, 0.6644, 0.3728], ["C", "4e", 0.4128, 0.5831, 0.2647], ["H", "4e", 0.1546, 0.0322, 0.6957], ["H", "4e", 0.1753, 0.7215, 0.8284], ["H", "4e", 0.25, 0.6563, 0.5515], ["H", "4e", 0.2816, 0.213, 0.1401], ["H", "4e", 0.4582, 0.4984, 0.1804], ["O", "4e", 0.1352, 0.2406, 0.1138], ["O", "4e", 0.1468, 0.0211, 0.2739], ["O", "4e", 0.4804, 0.1939, 0.1463], ["N", "4e", 0.2358, 0.561, 0.2651]], "relaxed_in": "r²SCAN+rVV10", "starting_structure": "a measured one from the Crystallography Open Database"}, "ground_state": {"method": "r²SCAN+rVV10", "program": "dft", "energy_above_hull_meV_per_atom": 153, "magnetic_order": "none"}, "notes_on_the_results": {"notes": ["By Löwdin's projections, N's p orbital along the axis of Vzz holds 1.57 electrons, and the two across it 1.24 each on average. These counts move charge from anions to cations, so they compare only between sites with like neighbours, and to about 0.03 electron. In our tests such counts followed large changes of a gradient, but not always those of about 10%.", "The remaining notes are on the crystal's structure and ground state.", "Its volume ends 7% smaller than in the measured structure from which it began. The calculation leaves out thermal and zero-point expansion."]}, "run_times": {"this_property": ["r²SCAN+rVV10 single point with electric field gradients (48 atoms, 90 k-points): 18 s on 16 vCPUs (Intel Xeon).", "r²SCAN+rVV10 single point (48 atoms, 90 k-points): 22 s on 16 vCPUs (Intel Xeon).", "Together these used 11 vCPU-minutes."]}}